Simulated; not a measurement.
{"formula": "LaCoRu", "space_group": "Imma", "property": "magnetic ground state among collinear orders", "method": {"name": "r²SCAN", "program": "dft", "known_error": "On metals of V to Ni other than oxides and halides in our tests, it told rightly whether a magnet has a net moment or is an antiferromagnet in 82 of 96, made strong magnets' net moments 14% too large on average, and gave moments to 13 of 22 that have no magnetic order. Its competing phases and elements may have used any of our builds. Put on one zero, their energies agreed within 0.13 meV per atom in nine of ten, but about one magnetic run in fifty ended in another state."}, "notes": ["The moments are spins alone, and a site's is that within a sphere whose radius is about 0.4 of its atom's shortest bond.", "Moments that are too large can reverse the polarisation's sign, as they do in iron.", "r²SCAN puts the magnetic metals Cr, Fe and Co too low in energy beside many of their compounds, so one that has been made can seem unstable, most of all where that element is among its competing phases.", "In our tests r²SCAN made most magnetic metals' net moments too large, a few by over half. A weak moment can be several times too large, and even a large one may not be real."], "caution": "Some of these results are doubtful; see the notes after them.", "structure": {"cell": {"a": 5.518, "b": 5.816, "c": 6.825}, "sites": [["La", "4e", 0, 0.25, 0.6141], ["Co", "4a", 0, 0, 0], ["Ru", "4c", 0.25, 0.25, 0.25]], "relaxed_in": "r²SCAN", "starting_structure": "a calculated one from the Alexandria database"}, "values": {"magnetic_order": "ferromagnetic", "kind_of_order_is_decided_in_this_method": true, "net_moment_μB_per_formula_unit": 1.98, "magnetisation_T": 0.42, "site_moments_μB": {"La": -0.15, "Co": 1.76, "Ru": 0.69}, "spin_polarisation_at_fermi_level_percent": -44, "list_of_orders": [{"order": "parallel spins", "energy_meV_per_magnetic_atom": 0}, {"order": "spins opposed in all of the Co–Co pairs at 2.86 Å and all at 4.44 Å (no moment on Ru)", "energy_meV_per_magnetic_atom": 11.4}, {"order": "spins opposed in 1/4 of the Co–Ru pairs at 2.64 Å, half of the Co–Co pairs at 2.86 Å and half at 4.44 Å (0.2 μB on Ru)", "energy_meV_per_magnetic_atom": 64}]}, "ground_state": {"method": "r²SCAN", "program": "dft", "energy_above_hull_meV_per_atom": 74}, "notes_on_the_results": {"notes": ["By their coarse meshes of k-points, the list's energies can be several meV off.", "The polarisation is averaged over about 0.1 eV, and is negative since it favours the minority spin.", "The crystal's relaxation moved far from the starting structure.", "This is the lowest state found from 23 collinear starts. The list's distances and energies, per Co, are from rougher runs with fewer k-points, on one structure close to the final one. With the two compared states relaxed and with the full k-points, the best other state lies 22 meV per Co higher. The list leaves out further states, from +75 up."]}}